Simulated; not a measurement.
{"formula": "C8H14CuO12", "space_group": "P2_1", "property": "Bader charges", "method": {"name": "r²SCAN+rVV10, with Bader's analysis of the density", "program": "our DFT code", "known_error": "In our tests on over 100 crystals, our DFT code's and VASP's mean charges of an element differed by 0.01 e in the median, and by about 0.3 e at most, in perchlorates, where our DFT code's match a calculation with all the electrons."}, "notes": ["Sites are numbered by element in the order of the structure's list, and are given only where an element's atoms differ by 0.05 e or more.", "A Bader charge is not an oxidation state: in a salt it's usually smaller, and in an alloy it also counts how the atoms share the space.", "Our own script averages the atoms' charges, and gives any maximum of the density on a bond between two like atoms of a non-metal or metalloid to those atoms.", "The remaining notes are on the crystal's structure and ground state.", "r²SCAN binds monovalent Cu in oxides too weakly against divalent Cu and the metal, by about 0.1 eV for each Cu atom in our test against measurement. So it makes Cu₂O unstable against CuO and Cu, though the real one is stable.", "Without a U, the gap in r²SCAN+rVV10 of a compound with moments on an open d shell can be several times too narrow.", "r²SCAN+rVV10 can choose the wrong magnetic order, or give one to a crystal that really has none."], "caution": "The crystal's structure or ground state is in some doubt; see the notes after the results.", "structure": {"cell": {"a": 7.529, "b": 10.064, "c": 7.907, "beta": 93.15}, "sites": [["Cu", "2a", 0.2267, 0.0008, 0.2409], ["H", "2a", -0.0078, 0.1595, 0.6437], ["H", "2a", 0.0591, 0.5469, 0.1938], ["H", "2a", 0.059, 0.7408, -0.0113], ["H", "2a", 0.0934, 0.402, 0.8745], ["H", "2a", 0.0763, 0.8695, 0.5654], ["H", "2a", 0.1403, 0.6028, 0.6469], ["H", "2a", 0.2085, 0.4888, 0.5316], ["H", "2a", 0.3101, 0.4993, 0.0237], ["H", "2a", 0.3844, 0.3973, 0.897], ["H", "2a", 0.3864, 0.2685, 0.1713], ["H", "2a", 0.4359, 0.1432, 0.777], ["H", "2a", 0.4415, 0.4412, 0.3882], ["H", "2a", 0.4444, 0.5917, 0.661], ["H", "2a", 0.492, 0.3204, 0.5451], ["C", "2a", 0.0054, 0.1413, 0.7797], ["C", "2a", 0.0863, 0.7516, 0.1257], ["C", "2a", 0.1825, 0.2554, 0.3428], ["C", "2a", 0.1974, 0.1292, 0.8402], ["C", "2a", 0.2879, 0.7451, 0.1549], ["C", "2a", 0.3187, 0.8428, 0.6467], ["C", "2a", 0.3777, 0.2455, 0.3061], ["C", "2a", 0.4938, 0.3406, 0.4098], ["O", "2a", 0.0282, 0.8794, 0.1795], ["O", "2a", 0.0894, 0.1505, 0.3174], ["O", "2a", 0.1206, 0.3631, 0.3904], ["O", "2a", 0.2009, 0.8747, 0.5224], ["O", "2a", 0.2446, 0.1037, 0.9868], ["O", "2a", 0.2469, 0.5611, 0.6072], ["O", "2a", 0.2821, 0.4164, 0.9626], ["O", "2a", 0.2791, 0.8196, 0.7907], ["O", "2a", 0.3112, 0.1506, 0.7224], ["O", "2a", 0.364, 0.6353, 0.148], ["O", "2a", 0.3717, 0.853, 0.1854], ["O", "2a", 0.4237, 0.1092, 0.3356]], "relaxed_in": "r²SCAN+rVV10", "starting_structure": "a measured one from the Crystallography Open Database"}, "values": {"mean_charges_e": {"Cu": 1.31, "H": 0.41, "C": 0.97, "O": -1.24}, "charges_of_unlike_sites_e": {"H1": 0.07, "H2": 0.09, "H3": 0.11, "H4": 0.67, "H5": 0.66, "H6": 0.64, "H7": 0.64, "H8": 0.64, "H9": 0.62, "H10": 0.13, "H11": 0.65, "H12": 0.08, "H13": 0.67, "H14": 0.08, "C1": 0.0, "C2": 0.49, "C3": 1.72, "C4": 1.68, "C5": 1.74, "C6": 1.68, "C7": 0.48, "C8": -0.01, "O1": -1.19, "O2": -1.23, "O3": -1.27, "O4": -1.24, "O5": -1.27, "O6": -1.26, "O7": -1.24, "O8": -1.25, "O9": -1.23, "O10": -1.27, "O11": -1.22, "O12": -1.18}, "mean_basin_volumes_Å3": {"Cu": 9.5, "H": 3.4, "C": 6.0, "O": 16.2}}, "ground_state": {"method": "r²SCAN+rVV10", "program": "our DFT code", "energy_above_hull_meV_per_atom": 110, "magnetic_order": "ferromagnetic", "kind_of_order_is_decided_in_this_method": false}, "notes_on_the_results": {"notes": ["The remaining notes are on the crystal's structure and ground state.", "Its volume ends 6% smaller than in the measured structure from which it began. The calculation leaves out thermal and zero-point expansion.", "The magnetic order is undecided, since the lowest states are too close to rank with confidence. The spins lie 7.1 Å or more apart and hardly couple, so they would be paramagnetic at all but the lowest temperatures."]}, "run_times": {"this_property": ["Our DFT code, r²SCAN+rVV10 single point with Bader charges (70 atoms, 72 k-points, spin-polarised): 3.7 min on 16 vCPUs (Intel Xeon)."]}}